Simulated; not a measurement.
{"formula": "ZrTi5N6", "space_group": "C2/m", "property": "plasma frequency and Fermi velocity", "method": {"name": "r²SCAN", "program": "The DFT code and BoltzTraP2 26.3.1", "known_error": "In our tests on 28 metals, its plasma frequencies missed the measured ones by 13% in the median and were mostly too high, most of all in the magnets Fe and FeSn, at 1.7 and 2.6 times the measured."}, "notes": ["The sums over the Fermi surface are at 300 K, without spin–orbit coupling. The plasma frequency is Drude's, unscreened. All electrons are taken to have one mean free path λ, which isn't calculated. Correlations that make electrons heavier are left out."], "caution": "Some of these results are doubtful; see the notes after them.", "values": {"plasma_frequency_eV": 6.58, "rms_fermi_velocity_1e5_m_per_s": 6.35, "resistivity_times_mean_free_path_1e-16_ohm_m2": 7.54, "lowest_plasma_frequency_eV": 6.28, "highest_plasma_frequency_eV": 6.75, "resistivity_times_mean_free_path_along_best_axis_1e-16_ohm_m2": 7.19, "resistivity_times_mean_free_path_along_worst_axis_1e-16_ohm_m2": 8.09}, "structure": {"cell": {"a": 5.267, "b": 9.135, "c": 5.263, "beta": 109.42}, "sites": [["Zr", "2a", 0, 0, 0], ["Ti", "2d", 0, 0.5, 0.5], ["Ti", "4g", 0, 0.3324, 0], ["Ti", "4h", 0, 0.1703, 0.5], ["N", "4i", 0.2573, 0, 0.7444], ["N", "8j", 0.2436, 0.3292, 0.7438]], "relaxed_in": "r²SCAN", "starting_structure": "a calculated one from the Alexandria database"}, "ground_state": {"method": "r²SCAN", "program": "dft", "energy_above_hull_meV_per_atom": 39, "magnetic_order": "none"}, "notes_on_the_results": {"notes": ["The plasma frequency is 6.75 eV at 19° from the normal to the bc plane, 6.70 at 19° from c and 6.28 along b, with a root mean square of 6.58.", "The resistivity times λ is 7.19 × 10⁻¹⁶ Ω m² at 35° from the normal to the bc plane, 7.41 at 35° from c and 8.09 along b, with a harmonic mean of 7.54.", "A check of the slopes at some points suggests that the interpolation makes the plasma frequency about 5% too low."]}, "run_times": {"this_property": ["r²SCAN single point with band energies, 16 runs (12 atoms, 420 k-points): from 8 s (bands at 183 k-points) to 33 s (bands at 1,577 k-points) on 16 vCPUs (AMD EPYC), summing to 5.1 min.", "BoltzTraP2, band interpolation and Boltzmann transport, 3 runs (12 atoms, 7 bands): from 9 s (183 irreducible k-points) to 15 s (1,241 irreducible k-points) on 4 vCPUs (Intel Xeon), summing to 34 s.", "BoltzTraP2, band interpolation and Boltzmann transport, 2 runs (12 atoms, 7 bands): 36 s (3,681 irreducible k-points) and 4.7 min (9,462 irreducible k-points) on 32 vCPUs.", "Together these used 4.2 vCPU-hours."]}}